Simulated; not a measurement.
{"formula": "Ba4InO", "space_group": "I4_1/a", "property": "band gap", "method": {"name": "HSE06, without phonons or spin–orbit coupling", "program": "dft", "known_error": "In our tests HSE06 left no gap in two magnets that are measured to have one of about 1 eV or more."}, "notes": ["The calculation keeps the crystal's symmetry, so it could miss a gap that needs orbitals or charges to order, or atoms to pair.", "The remaining notes are on the crystal's structure and ground state.", "r²SCAN can give a metal moments that are too large, or that the real one lacks, and can choose the wrong order."], "values": {"band_gap_eV": 0.0}, "structure": {"origin_choice": 2, "cell": {"a": 7.616, "c": 18.415}, "sites": [["Ba", "16f", 0.1312, 0.0042, 0.3044], ["In", "4a", 0, 0.25, 0.125], ["O", "4b", 0, 0.25, 0.625]], "relaxed_in": "r²SCAN", "starting_structure": "a calculated one from the Alexandria database"}, "ground_state": {"method": "r²SCAN", "program": "dft", "energy_above_hull_meV_per_atom": 82, "band_gap_eV": 0.0, "magnetic_order": "ferromagnetic", "kind_of_order_is_decided_in_this_method": false}, "notes_on_the_results": {"notes": ["Neither spin has a gap at the Fermi level in HSE06.", "The remaining notes are on the crystal's structure and ground state.", "Another structure of this formula, one from Alexandria in space group Cmcm, lies 53 meV per atom below the crystal."]}, "run_times": {"this_property": ["HSE06 single point with band energies (12 atoms, 32 k-points, bands at 6 k-points, spin-polarised): 74 s on 16 vCPUs (AMD EPYC)."]}}